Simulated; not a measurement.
{"formula": "Fe6Pd12Cu", "space_group": "R-3", "property": "plasma frequency and Fermi velocity", "method": {"name": "r²SCAN", "program": "The DFT code and BoltzTraP2 26.3.1", "known_error": "In our tests on 28 metals, its plasma frequencies missed the measured ones by 13% in the median and were mostly too high, most of all in the magnets Fe and FeSn, at 1.7 and 2.6 times the measured."}, "notes": ["BoltzTraP2 interpolated the bands from 10451 irreducible k-points. The sums over the Fermi surface are at 300 K, without spin–orbit coupling. The plasma frequency is Drude's, unscreened. All electrons are taken to have one mean free path λ, which isn't calculated. Correlations that make electrons heavier are left out.", "These are the figures of the magnetic order that is given, and can change much with that order.", "The remaining notes are on the crystal's structure and ground state.", "r²SCAN puts the magnetic metals Cr, Fe and Co too low in energy beside many of their compounds, so one that has been made can seem unstable, most of all where that element is among its competing phases.", "r²SCAN can give a metal moments that are too large, or that the real one lacks, and can choose the wrong order."], "values": {"plasma_frequency_eV": 5.0, "rms_fermi_velocity_1e5_m_per_s": 4.83, "resistivity_times_mean_free_path_1e-16_ohm_m2": 13.9, "lowest_plasma_frequency_eV": 4.93, "highest_plasma_frequency_eV": 5.15, "resistivity_times_mean_free_path_along_best_axis_1e-16_ohm_m2": 13.6, "resistivity_times_mean_free_path_along_worst_axis_1e-16_ohm_m2": 14.0, "spin_polarisation_of_current_percent": 83}, "structure": {"cell": {"a": 11.82, "c": 6.638}, "sites": [["Fe", "18f", 0.0291, 0.2758, 0.3384], ["Pd", "18f", 0.0089, 0.1398, 0.6649], ["Pd", "18f", 0.0664, 0.5598, 0.671], ["Cu", "3a", 0, 0, 0]], "relaxed_in": "r²SCAN", "starting_structure": "a calculated one from the Alexandria database"}, "ground_state": {"method": "r²SCAN", "program": "dft", "energy_above_hull_meV_per_atom": 47, "magnetic_order": "ferromagnetic"}, "notes_on_the_results": {"notes": ["The plasma frequency is 4.93 eV in the ab plane and 5.15 along c, with a root mean square of 5.00.", "The resistivity times λ is 14.0 × 10⁻¹⁶ Ω m² in the ab plane and 13.6 along c, with a harmonic mean of 13.9.", "The mean plasma frequency is 4.78 eV for the majority spin and 1.48 eV for the minority spin, which add in squares. In these sums the two spins have 0.13 and 0.45 states per eV and atom, with root-mean-square velocities of 9.71 and 1.62 × 10⁵ m/s. With one relaxation time, the current's spin polarisation is 83%, in favour of the majority spin."]}, "run_times": {"this_property": ["r²SCAN single point with band energies, 87 runs (19 atoms, 392 k-points, spin-polarised): from 35 s (bands at 205 k-points) to 4.1 min (bands at 207 k-points) on 16 vCPUs, summing to 3.2 h.", "BoltzTraP2, band interpolation and Boltzmann transport, 4 runs (19 atoms): from 17 s (21 bands, 60 irreducible k-points) to 62 s (22 bands, 1,128 irreducible k-points) on 4 vCPUs (AMD EPYC), summing to 2.1 min.", "BoltzTraP2, band interpolation and Boltzmann transport, 2 runs (19 atoms, 22 bands): 83 s (3,299 irreducible k-points) and 6.8 min (10,451 irreducible k-points) on 32 vCPUs (Intel Xeon).", "Together these used 56 vCPU-hours."]}}